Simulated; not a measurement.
{"formula": "BaAgScSe3", "space_group": "P2_1/m", "property": "point defect", "of": {"defect": "Se vacancy", "site": ["Se", "2e", 0.7278, 0.25, 0.9533]}, "method": {"name": "r²SCAN+rVV10 supercell at one k-point, searched from several starting structures in PBEsol, corrected for its size, and set against HSE06's band edges", "program": "VASP 6.6.1, with our DFT code for the band edges and the permittivity, and pydefect 0.10.1 for the correction", "known_error": "Seven anion vacancies' levels were 0.6 eV from measured ones on average; formation energies were 0.5 eV off for Schottky and Frenkel pairs, nearly all in halides, and a like calculation of neutral oxygen vacancies was 0.8 eV off."}, "notes": ["The remaining notes are on the crystal's structure and ground state.", "r²SCAN+rVV10 puts Cu's and Ag's filled d levels too high, so such a compound's gap is typically 0.6 to 1.1 eV too narrow, and can close."], "caution": "Some of these results are doubtful; see the notes after them.", "structure": {"cell": {"a": 8.223, "b": 4.133, "c": 9.457, "beta": 107.6}, "sites": [["Ag", "2e", 0.0871, 0.25, 0.0933], ["Ba", "2e", 0.2249, 0.25, 0.7607], ["Sc", "2e", 0.6813, 0.25, 0.6533], ["Se", "2e", 0.1038, 0.25, 0.3732], ["Se", "2e", 0.544, 0.25, 0.3568], ["Se", "2e", 0.7278, 0.25, 0.9533]], "relaxed_in": "r²SCAN+rVV10", "starting_structure": "a calculated one from the Alexandria database"}, "values": {"host_band_gap_eV": 1.41, "stable_charges": [2, 0], "further_charges_may_be_stable": true, "transition_levels": [{"charges": "+2/0", "above_valence_band_eV": 0.26, "below_conduction_band_eV": 1.15}], "formation_energy_with_fermi_level_at_valence_band_top_eV": {"+2": 1.42, "+1": 1.79, "0": 1.94}, "formation_energy_with_fermi_level_in_mid_gap_eV": 1.94, "growth_for_these_energies": {"favours_the_defect": "most", "chemical_potentials_from_elements_at_0_K_eV": {"Se": -0.48}, "in_equilibrium_with": ["elemental Ag", "solid BaSc₂Se₄ (structure by analogy)", "solid BaSe from the Materials Project"]}, "opposite_growth": {"chemical_potentials_from_elements_at_0_K_eV": {"Se": -0.08}, "in_equilibrium_with": ["solid BaSc₂Se₄ (structure by analogy)", "solid Ag₂Se from the Materials Project", "solid BaSe₃ from the Materials Project"], "adds_to_formation_energy_eV": 0.4}, "capture_of_a_carrier": {"charge_before": 2, "captures": "electron", "zero_phonon_line_eV": 1.04, "relaxation_energy_eV": 0.5, "mean_phonon_energy_meV": 14, "huang_rhys_factor": 36.8, "classical_barrier_to_nonradiative_capture_eV": 0.14, "emission_peak_if_radiative_eV": 0.54, "emission_width_at_300_K_eV": 0.38}}, "ground_state": {"method": "r²SCAN+rVV10", "program": "our DFT code", "energy_above_hull_meV_per_atom": 0, "magnetic_order": "none"}, "notes_on_the_results": {"notes": ["Charges from +2 to 0 were calculated, in a supercell of 48 atoms whose images lie 10.5 Å apart. There, at one mean-value k-point, away from Γ, VASP relaxed eight defect structures with PBEsol, and then, with r²SCAN+rVV10, the best at each charge that the defect held. A relaxation stops, often at its first step in the second functional, once it is predicted to gain under 4 meV more in the first or 8 meV in the second, and that gain is counted. One that runs out of steps may have up to 50 meV left. The size correction (after Kumagai and Oba) uses a static permittivity of 13.0 to 18.9 by axis. Of three sites it is on the one that is lowest at a charge of +2, by 0.08 and 0.36 eV in PBEsol. Its other charges were started only there, and on another site its levels may differ.", "Aligned by the mean electrostatic potential, HSE06's valence-band top lies 0.29 eV below r²SCAN+rVV10's, and its conduction-band bottom 0.25 eV above r²SCAN+rVV10's, whose gap is 0.87 eV with the supercell's settings. Unless it is said below, a deep level stays put while those edges move, so its depth changes by that edge's shift.", "The level (+2/0) takes more than one electron at once (negative U), and there the charge +1 lies 0.11 eV higher.", "At a charge of +2, its 3 nearest Ag (at first 2.68 to 2.85 Å away) move about 0.2 Å outwards, and its nearest Sc (at first 2.75 Å away) moves about 0.35 Å outwards. At a charge of 0, its 3 nearest Ag (at first 2.68 to 2.85 Å away) move by up to 0.8 Å inwards, and its nearest Sc (at first 2.75 Å away) moves about 0.3 Å outwards.", "At a charge of +2 the defect can capture an electron from the conduction-band bottom, which frees 1.04 eV. The atoms then move, by 6.2 amu^½ Å in mass-weighted distance, and give 0.50 eV to phonons, so the emission peaks at 0.54 eV. Of that relaxation, 0.15 eV is the correction for the cell's size, mostly for the ions' polarisation beyond it. The motion and its forces are only those within the cell. By the forces that set off that motion, the phonons' mean energy is 14 meV, and so the Huang–Rhys factor is 37. That makes the band 0.19 eV wide at half its height in the cold, and 0.38 eV at 300 K. The two states' parabolas cross 0.14 eV up, which is the classical barrier to capture without light. Any error in HSE06's gap passes into these energies. This capture is at the level (+2/+1), 0.38 eV above the valence-band top and 1.04 eV below the conduction-band bottom. That isn't among the levels above, since the state at a charge of +1 misses being stable by 0.11 eV where it comes nearest. In that state, with one unpaired electron and 58% of the atoms' spin on three Ag, two Se and one Sc, its 3 nearest Ag (at first 2.68 to 2.85 Å away) move about 0.1 Å inwards, and its nearest Sc (at first 2.75 Å away) moves about 0.25 Å outwards. Stiff modes rule the phonons' mean energy, so the Huang–Rhys factor is a lower bound. In our tests in GaN, this method's emission peaks were 0.15 to 0.9 eV too low.", "No run was made at a negative charge, since the search stops where PBEsol shows no level of the defect's own for more electrons, so such a state isn't ruled out. That near the valence-band top, and at so high a charge, (+2/0) may not lie in the gap at all, given the error of the correction for the cell's size.", "The level (+2/0) lies inside r²SCAN's own valence band, and would leave the gap if it moved with that edge to HSE06's.", "Another form of this crystal is 4 meV per atom lower, so this one may be unstable to a distortion that this supercell can't hold."]}, "run_times": {"this_property": ["Our DFT code, r²SCAN single point, 2 runs (12 atoms): 12 s (36 k-points) and 22 s (120 k-points) on 4 vCPUs (AMD EPYC).", "Our DFT code, r²SCAN single point with band energies (12 atoms, 80 k-points, bands at 141 k-points): 20 s on 16 vCPUs (AMD EPYC).", "Our DFT code, r²SCAN single point with band energies (12 atoms, 80 k-points, bands at 21 k-points): 25 s on 4 vCPUs (AMD EPYC).", "Our DFT code, HSE06 single point with band energies (12 atoms, 48 k-points, bands at 1 k-point): 3.1 min on 16 vCPUs (AMD EPYC).", "Our DFT code, r²SCAN single point with band energies (12 atoms, 70 k-points, bands at 4 k-points): 17 s on 4 vCPUs (AMD EPYC).", "Our DFT code, r²SCAN DFPT Γ-point phonons, permittivity and Born charges with their ground state (12 atoms, 80 k-points, further k-points of its own for the field's response): 2.4 min on 16 vCPUs (AMD EPYC).", "pydefect, finite-size charge corrections, 10 runs: 2 s each on 4 vCPUs (AMD EPYC), summing to 20 s.", "Its runs, timed or not, include those on the perfect crystal, and any on an element, but not those behind its hull of competing phases."]}}